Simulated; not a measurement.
{"formula": "SrMgAg4Zn2", "space_group": "R-3m", "property": "electric field gradients and quadrupole couplings", "method": {"name": "r²SCAN", "program": "dft", "known_error": "In our tests on 74 crystals, 83 quadrupole couplings of various elements lay typically 10% from the measured ones, and within 25% four times in five, though small ones can be far off."}, "notes": ["The gradients are for atoms at rest. Vzz is the tensor's principal value of largest size. A coupling is the size of eQVzz/h, for the isotope's tabulated quadrupole moment Q (Stone, IAEA, INDC(NDS)-0833, 2021). A site's number counts its element's sites in the structure's order."], "caution": "Some of these results are doubtful; see the notes after them.", "structure": {"cell": {"a": 4.528, "c": 27.503}, "sites": [["Sr", "3a", 0, 0, 0], ["Mg", "3b", 0, 0, 0.5], ["Ag", "6c", 0, 0, 0.1272], ["Ag", "6c", 0, 0, 0.405], ["Zn", "6c", 0, 0, 0.2365]], "relaxed_in": "r²SCAN", "starting_structure": "a calculated one from the Alexandria database"}, "values": {"sites": {"Sr": {"Vzz_1e21_V_per_m2": -2.64, "asymmetry": 0.0, "isotope": "87Sr", "quadrupole_coupling_size_MHz": 19.5, "highest_NQR_line_MHz": 3.25}, "Mg": {"Vzz_1e21_V_per_m2": 0.01}, "Ag1": {"Vzz_1e21_V_per_m2": 2.57, "asymmetry": 0.0}, "Ag2": {"Vzz_1e21_V_per_m2": 8.7, "asymmetry": 0.0}, "Zn": {"Vzz_1e21_V_per_m2": 3.87, "asymmetry": 0.0, "Vzz_axis": "along c (towards a neighbouring Ag)", "isotope": "67Zn", "quadrupole_coupling_size_MHz": 11.4, "highest_NQR_line_MHz": 3.43}}}, "ground_state": {"method": "r²SCAN", "program": "dft", "energy_above_hull_meV_per_atom": 97, "magnetic_order": "none"}, "notes_on_the_results": {"notes": ["At Sr, Mg, Ag1 and Ag2, a coarser mesh of k-points may change the gradient by up to a quarter, or by 0.04 × 10²¹ V/m² where it is small.", "At Mg the asymmetry comes out as 0.00, and 25Mg's coupling and highest NQR line as 0.069 and 0.021 MHz. Only Vzz is given as a value, and it shows only that the gradient is near zero, since in a metal so small a one may be mostly the k-mesh's noise."]}, "run_times": {"this_property": ["r²SCAN single point with electric field gradients, 2 runs (8 atoms): 10 s (1,372 k-points) and 31 s (2,700 k-points) on 16 vCPUs (Intel Xeon)."]}}